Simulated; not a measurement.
{"formula": "V5Ru2Ir", "space_group": "I4/mmm", "property": "Bader charges", "method": {"name": "r²SCAN, with Bader's analysis of the density", "program": "our DFT code", "known_error": "In our tests on over 100 crystals, our DFT code's and VASP's mean charges of an element differed by 0.01 e in the median, and by about 0.3 e at most, in perchlorates, where our DFT code's match a calculation with all the electrons."}, "notes": ["Sites are numbered by element in the order of the structure's list, and are given only where an element's atoms differ by 0.05 e or more.", "A Bader charge is not an oxidation state: in a salt it's usually smaller, and in an alloy it also counts how the atoms share the space.", "Our own script averages the atoms' charges, and gives any maximum of the density on a bond between two like atoms of a non-metal or metalloid to those atoms.", "Electrons between the atoms, as in an electride, count as an atom's unless the density has a maximum there.", "The values leave out spin–orbit coupling.", "The remaining notes are on the crystal's structure and ground state.", "r²SCAN can give a metal moments that are too large, or that the real one lacks, and can choose the wrong order."], "structure": {"cell": {"a": 4.229, "c": 11.982}, "sites": [["V", "2a", 0, 0, 0], ["V", "8g", 0, 0.5, 0.1243], ["Ru", "4e", 0, 0, 0.2511], ["Ir", "2b", 0, 0, 0.5]], "relaxed_in": "r²SCAN", "starting_structure": "a calculated one from the Alexandria database"}, "values": {"mean_charges_e": {"V": 0.89, "Ru": -1.17, "Ir": -2.11}, "charges_of_unlike_sites_e": {"V1": 0.5, "V2": 0.99}, "mean_basin_volumes_Å3": {"V": 10.0, "Ru": 17.8, "Ir": 21.3}}, "ground_state": {"method": "r²SCAN", "program": "our DFT code", "energy_above_hull_meV_per_atom": 47, "magnetic_order": "ferrimagnetic"}, "run_times": {"this_property": ["Our DFT code, r²SCAN single point with Bader charges (8 atoms, 864 k-points, spin-polarised): 64 s on 4 vCPUs (AMD EPYC)."]}}